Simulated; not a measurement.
{"formula": "K2HBO2", "space_group": "Cmc2_1", "property": "orbital make-up of the electronic states", "method": {"name": "r²SCAN, with Löwdin's projections of the states", "program": "our DFT code", "known_error": "In our tests on 61 crystals, our DFT code and VASP agreed within 0.05 eV on a centre and 1 point on a share nine times in ten, but another choice of orbitals often changes a share by 10 to 60% of itself, and typically moves a centre by 0.1 eV, or by 0.3 for an early metal's d and 0.7 for a metal's p."}, "notes": ["Our DFT code projects the states on free atoms' orbitals, made orthogonal by Löwdin's method, and our own script averages over energy, so counts and shares are approximate.", "A shell's centre is the mean energy of the middle 80% of its filled states, over all its element's atoms, and its marks are the means around their 10% and 90% points. Its count includes its share of the bonds, so a formally empty shell has one too.", "What a shell has below the lowest energy that is counted, as in the 2s bands of N, O and F, is left out, so its count can be short.", "Energies are from the valence-band top, and states are counted down to −12 eV, or −17 for K 3p. A shell may have gaps between its marks, so its centre is a mean and needn't be a level. Weight in a distant band can pull a mark far out, and the centre too.", "The shares of the highest filled and the lowest empty state are means over any states that are degenerate with them. Those within 0.3 eV can differ, since a flatter band nearby can outweigh that state.", "The remaining notes are on the crystal's structure and ground state.", "The gap in r²SCAN is typically 20 to 30% too narrow, by our tests."], "caution": "Some of these results are doubtful; see the notes after them.", "structure": {"cell": {"a": 11.071, "b": 5.803, "c": 5.676}, "sites": [["K", "8b", 0.1501, 0.2466, 0], ["H", "4a", 0, 0.4352, 0.3127], ["B", "4a", 0, 0.2762, 0.4677], ["O", "8b", 0.1114, 0.2075, 0.5304]], "relaxed_in": "r²SCAN", "starting_structure": "a calculated one from the Alexandria database"}, "values": {"filled_shells": {"K 3p": {"electrons_per_atom": 6.0, "centre_eV": -12.5, "lower_mark_eV": -12.8, "upper_mark_eV": -12.3}, "H 1s": {"electrons_per_atom": 1.1, "centre_eV": -3.12, "lower_mark_eV": -5.8, "upper_mark_eV": -0.1}, "B 2p": {"electrons_per_atom": 1.4, "centre_eV": -3.64, "lower_mark_eV": -5.6, "upper_mark_eV": -2.8}, "O 2p": {"electrons_per_atom": 5.1, "centre_eV": -2.03, "lower_mark_eV": -4.4, "upper_mark_eV": -0.3}}, "shares_within_0.3_eV_of_the_valence_band_top_percent": {"O 2p": 68, "H 1s": 25, "B 2p": 1, "the rest": 6}, "shares_within_0.3_eV_of_the_conduction_band_bottom_percent": {"B 2p": 24, "O 2p": 12, "H 1s": 2, "the rest": 62}, "shares_of_the_highest_filled_state_percent": {"O 2p": 68, "H 1s": 25, "B 2p": 2, "the rest": 6}, "shares_of_the_lowest_empty_state_percent": {"B 2p": 10, "O 2p": 8, "H 1s": 5, "the rest": 78}}, "ground_state": {"method": "r²SCAN", "program": "our DFT code", "energy_above_hull_meV_per_atom": 54, "magnetic_order": "none"}, "notes_on_the_results": {"notes": ["The highest energy at which K 3p holds most of the states is −12.21 eV, and the next band begins 6.30 eV above that.", "The rest of the states lies in shells that aren't named, such as most elements' outer s, or in no orbital, as between the atoms. At the conduction-band bottom it is so large that the named shells are a poor description. Most metals' empty p shells aren't projected on, so their neighbours' counts and shares take in part of that weight."]}, "run_times": {"this_property": ["Our DFT code, r²SCAN single point with density of states (12 atoms, 5×5×5 k-mesh, 1,210-point k-mesh for the density of states): 34 s on 16 vCPUs (Intel Xeon)."]}}